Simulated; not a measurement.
{"formula": "ZrPd3Zn2", "space_group": "P-3m1", "property": "optical response and colour of a metal", "method": {"name": "r²SCAN", "program": "dft", "known_error": "In our tests on 21 metals, its reflectance near 633 nm missed the measured one by 4 percentage points in the median, but by 19 to 28 in copper, TiN and AuAl₂, and in an earlier test by 38 in VN."}, "notes": ["The spectrum is that of independent particles, without local fields or spin–orbit coupling. The free electrons' damping isn't calculated, but taken as 0.1 eV. The transitions between bands are smeared by 0.1 eV, and their lifetimes, which would smooth peaks and dips, are left out.", "A reflectance is a flat surface's at normal incidence, and the colour is that of its mirror reflection in daylight. They and ε are means over polarisations. The film is free-standing and has that mean ε, and the sunlight is AM1.5G. The sphere is far smaller than the wavelength, and a value for a range is a mean over photon energy. The dip is the lowest clear local minimum from 390 to 750 nm, and its place is only rough.", "The lowest plasmon is taken as the first energy at which ε₁ rises through zero with an ε₂ under 2, or under 5 if that zero is sharp. The strongest peak of energy loss can lie far higher. Over 8 eV ε₁ often grazes zero, so the plasmon can be many eV wide, and another zero could have counted. Its energy hasn't been tested against measurement."], "structure": {"cell": {"a": 4.433, "c": 10.958}, "sites": [["Zr", "2d", "1/3", "2/3", 0.1742], ["Pd", "2c", 0, 0, 0.2695], ["Pd", "2d", "1/3", "2/3", 0.4237], ["Pd", "2d", "1/3", "2/3", 0.9201], ["Zn", "1a", 0, 0, 0], ["Zn", "1b", 0, 0, 0.5], ["Zn", "2d", "1/3", "2/3", 0.6651]], "relaxed_in": "r²SCAN", "starting_structure": "a calculated one from the Alexandria database"}, "values": {"unscreened_plasma_energy_of_free_electrons_eV": 4.2, "least_unscreened_plasma_energy_over_polarisations_eV": 3.27, "polarisation_of_plasmon_and_onset": "across c", "lowest_plasmon_eV": 12.83, "interband_onset_eV": null, "reflectance_percent": {"450 nm": 40, "550 nm": 43, "633 nm": 47, "650 nm": 50}, "permittivity_at_633_nm": {"ε1": -1.9, "ε2": 10}, "dip_in_reflectance": {"wavelength_nm": 440, "reflectance_percent": 40}, "interband_ε2": {"0.5 eV": 87, "0.75 eV": 56, "1 eV": 29, "1.25 eV": 18, "1.5 eV": 15, "2 eV": 10, "3 eV": 11, "5 eV": 8.0}, "plasmonic_quality_−ε1/ε2_at_633_nm": 0.19, "colour_CIELAB": {"L*": 72, "a*": 0, "b*": 3, "C*": 3}, "sunlight_absorbed_by_an_opaque_piece_percent": 40, "daylight_through_a_10_nm_film_percent": 37, "width_of_hyperbolic_range_eV": 0.0, "absorption_of_a_small_sphere_in_water_um2_per_um3": {"400 to 700 nm": 20, "700 to 1350 nm": 6.4}, "mean_interband_ε2_from_800_to_2500_nm": 37}, "ground_state": {"method": "r²SCAN", "program": "dft", "energy_above_hull_meV_per_atom": 43, "magnetic_order": "none"}, "notes_on_the_results": {"notes": ["The free electrons' plasma energy is 4.20 eV (4.6 across c and 3.3 along c). The plasmon is given for light polarised across c, where the crystal conducts best. That polarisation's ε₁ first rises through zero at 2.03 eV, but with an ε₂ of 8.5 that is too damped to count as a plasmon. The lowest zero that is sharp, or has little loss, is the plasmon at 12.83 eV.", "Up to 8 eV, the mean ε₂ of the transitions between bands has a local peak of 14 at 3.5 eV. For light polarised across c, the ε₂ of the transitions between bands is already over 1 at 0.3 eV, the lowest energy that is looked at, so no onset is given. A clear window, in which it stays under 1 just above the plasmon, is looked for only where the plasmon lies under 5 eV.", "At 633 nm, depending on the polarisation, it reflects 44% across c and 52% along c, a contrast of 8 points.", "Between 0.5 and 5 eV, a small sphere of it in water absorbs with its most prominent peak at 1.93 eV, where its cross-section for each volume is 21 μm² per μm³ and ε is −2.5 + 8.2i. By 5 eV that cross-section has risen further, to 65. The sphere's plasmon needs ε₁ near −3.5 and a small ε₂.", "From 2.03 eV to 2.37 eV, ε₁ is negative for one polarisation and positive for another, and that is the widest of several such stretches. But to count as hyperbolic it has to be larger in size than ε₂ in both, and no such range is 0.05 eV wide. Within that stretch it comes nearest at 2.12 eV, where ε is 1.8 + 9.5i across c and −2.4 + 13i along c."]}, "run_times": {"this_property": ["r²SCAN single point with independent-particle optics (12 atoms, 400 k-points, 188 bands, k·p interpolation between the k-points): 96 s on 4 vCPUs (AMD EPYC)."]}}